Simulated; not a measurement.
{"formula": "BaCoSn3", "space_group": "I4mm", "property": "Bader charges", "method": {"name": "r²SCAN, with Bader's analysis of the density", "program": "our DFT code", "known_error": "In our tests on over 100 crystals, our DFT code's and VASP's mean charges of an element differed by 0.01 e in the median, and by about 0.3 e at most, in perchlorates, where our DFT code's match a calculation with all the electrons."}, "notes": ["Sites are numbered by element in the order of the structure's list, and are given only where an element's atoms differ by 0.05 e or more.", "A Bader charge is not an oxidation state: in a salt it's usually smaller, and in an alloy it also counts how the atoms share the space.", "Our own script averages the atoms' charges, and gives any maximum of the density on a bond between two like atoms of a non-metal or metalloid to those atoms.", "Electrons between the atoms, as in an electride, count as an atom's unless the density has a maximum there.", "The values leave out spin–orbit coupling.", "The remaining notes are on the crystal's structure and ground state.", "r²SCAN puts the magnetic metals Cr, Fe and Co too low in energy beside many of their compounds, so one that has been made can seem unstable, most of all where that element is among its competing phases. r²SCAN puts grey tin, the reference for Sn, about 0.1 eV per atom too far below white tin, the metal (against the real difference in Mehl et al., arXiv:2010.07168). So a metal's formation energy can be about 0.1 eV too high for each Sn atom, as our fit to measured intermetallics also finds, with a wide scatter. That changes its energy above the hull only where elemental Sn is a competing phase."], "caution": "The crystal's structure or ground state is in some doubt; see the notes after the results.", "structure": {"cell": {"a": 4.813, "c": 10.979}, "sites": [["Ba", "2a", 0, 0, 0], ["Co", "2a", 0, 0, 0.3383], ["Sn", "2a", 0, 0, 0.5657], ["Sn", "4b", 0, 0.5, 0.2518]], "relaxed_in": "r²SCAN", "starting_structure": "a calculated one from the Alexandria database"}, "values": {"mean_charges_e": {"Ba": 1.19, "Co": -0.47, "Sn": -0.24}, "charges_of_unlike_sites_e": {"Sn1": -0.39, "Sn2": -0.17}, "mean_basin_volumes_Å3": {"Ba": 26.2, "Co": 17.4, "Sn": 27.8}}, "ground_state": {"method": "r²SCAN", "program": "our DFT code", "energy_above_hull_meV_per_atom": 85, "magnetic_order": "antiferromagnetic"}, "notes_on_the_results": {"notes": ["The remaining notes are on the crystal's structure and ground state.", "Only some starts reach its moments, and DFT often gives such a metal moments that the real one lacks, so this one's may not be real."]}, "run_times": {"this_property": ["Our DFT code, r²SCAN single point with Bader charges (10 atoms, 432 k-points, spin-polarised): 58 s on 16 vCPUs (AMD EPYC)."]}}